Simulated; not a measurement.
{"formula": "BiNbO4", "space_group": "C2", "property": "orbital make-up of the electronic states", "method": {"name": "r²SCAN, with Löwdin's projections of the states", "program": "our DFT code", "known_error": "In our tests on 61 crystals, our DFT code and VASP agreed within 0.05 eV on a centre and 1 point on a share nine times in ten, but another choice of orbitals often changes a share by 10 to 60% of itself, and typically moves a centre by 0.1 eV, or by 0.3 for an early metal's d and 0.7 for a metal's p."}, "notes": ["Our DFT code projects the states on free atoms' orbitals, made orthogonal by Löwdin's method, and our own script averages over energy, so counts and shares are approximate.", "A shell's centre is the mean energy of the middle 80% of its filled states, over all its element's atoms, and its marks are the means around their 10% and 90% points. Its count includes its share of the bonds, so a formally empty shell has one too.", "What a shell has below the lowest energy that is counted, as in the 2s bands of N, O and F, is left out, so its count can be short.", "Energies are from the valence-band top, and states are counted down to −12 eV, or −17 for Bi 6s. A shell may have gaps between its marks, so its centre is a mean and needn't be a level. Weight in a distant band can pull a mark far out, and the centre too.", "The shares of the highest filled and the lowest empty state are means over any states that are degenerate with them. Those within 0.3 eV can differ, since a flatter band nearby can outweigh that state.", "The rest of the states lies in shells that aren't named, such as most elements' outer s, or in no orbital, as between the atoms. Most metals' empty p shells aren't projected on, so their neighbours' counts and shares take in part of that weight.", "These states are calculated without spin–orbit coupling, which would split Bi 6p.", "The remaining notes are on the crystal's structure and ground state.", "With spin–orbit coupling a gap in r²SCAN is usually too narrow, so it needn't be nearer the real one than the gap without."], "caution": "The crystal's structure or ground state is in some doubt; see the notes after the results.", "values": {"filled_shells": {"Bi 6s": {"electrons_per_atom": 1.7, "centre_eV": -7.86, "lower_mark_eV": -10.1, "upper_mark_eV": -0.7}, "Bi 6p": {"electrons_per_atom": 1.2, "centre_eV": -3.98, "lower_mark_eV": -5.4, "upper_mark_eV": -1.8}, "Nb 4d": {"electrons_per_atom": 2.6, "centre_eV": -3.84, "lower_mark_eV": -5.3, "upper_mark_eV": -1.9}, "O 2p": {"electrons_per_atom": 4.9, "centre_eV": -2.75, "lower_mark_eV": -5.0, "upper_mark_eV": -1.0}}, "shares_within_0.3_eV_of_the_valence_band_top_percent": {"O 2p": 73, "Bi 6s": 17, "Bi 6p": 4, "Nb 4d": 3, "the rest": 3}, "shares_within_0.3_eV_of_the_conduction_band_bottom_percent": {"Nb 4d": 70, "O 2p": 18, "Bi 6p": 8, "the rest": 5}, "shares_of_the_highest_filled_state_percent": {"O 2p": 75, "Bi 6s": 17, "Bi 6p": 4, "Nb 4d": 2, "the rest": 2}, "shares_of_the_lowest_empty_state_percent": {"Nb 4d": 73, "O 2p": 19, "Bi 6p": 5, "the rest": 3}}, "structure": {"cell": {"a": 6.081, "b": 5.625, "c": 5.816, "beta": 111.22}, "sites": [["Bi", "2a", 0, 0, 0], ["Nb", "2b", 0, 0.3713, 0.5], ["O", "4c", 0.1348, 0.2892, 0.8487], ["O", "4c", 0.2472, 0.0778, 0.4513]], "relaxed_in": "r²SCAN", "starting_structure": "a calculated one from the Alexandria database"}, "ground_state": {"method": "r²SCAN", "program": "our DFT code", "energy_above_hull_meV_per_atom": 105, "magnetic_order": "none"}, "notes_on_the_results": {"notes": ["The remaining notes are on the crystal's structure and ground state.", "The crystal lies 105 meV per atom above another structure of this formula, a measured one (COD 1532718) in space group Pnna.", "Without spin–orbit coupling, a wide gap in r²SCAN of an oxide of Bi is typically within about 10% of the measured edge of absorption."]}, "run_times": {"this_property": ["Our DFT code, r²SCAN single point with density of states (6 atoms, 245 k-points, 1,960-point k-mesh for the density of states): 25 s on 16 vCPUs (Intel Xeon)."]}}